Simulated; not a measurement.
{"formula": "CdSiAs2", "space_group": "I-42d", "property": "the band gap as a Kohn–Sham gap plus an explicit derivative discontinuity", "method": {"name": "the GLLB-SC potential, starting from the crystal as relaxed in r²SCAN", "program": "GPAW 26.7.0", "run_in": "GLLB-SC", "in_general": "Kuisma and colleagues' potential (2010) models exact exchange, and jumps when an electron is added. It runs self-consistently on the ground state's structure, in any antiferromagnetic order, without spin–orbit coupling. Against measured gaps (Tran and Blaha's list, 2017), at measured cells, ours err by 0.35 eV without bias for 29 common s–p semiconductors. They average 0.8 eV too high for 19 wide-gap insulators, and 0.9 too low for four copper(I) compounds. GPAW gives the levels and the discontinuity, and our own scripts find the band edges. Any check in JDFTx uses pseudopotentials from an atomic solver of our own, since it can't read GPAW's files."}, "values": {"band_gap_in_GLLB-SC_in_eV": 1.29, "excess_of_the_least_direct_gap_over_the_band_gap_in_GLLB-SC_in_eV": 0}, "structure": {"cell": {"a": 5.918, "c": 10.937}, "sites": [["Cd", "4a", 0, 0, 0], ["Si", "4b", 0, 0, 0.5], ["As", "8d", 0.2905, 0.25, 0.125]], "relaxed_in": "r²SCAN", "starting_structure": "a calculated one from the Materials Project"}, "notes_on_the_results": {"notes": ["Band gap in GLLB-SC, by GPAW, on the structure that r²SCAN gave: 1.29 eV, direct, at Γ.", "The Kohn–Sham levels lie 0.93 eV apart, and the derivative discontinuity raises the empty ones by 0.36 eV.", "Band gap in r²SCAN itself, by our DFT code in the ground state: 1.09 eV, direct, at Γ."]}, "run_times": {"this_calculation": ["GPAW, GLLB-SC ground state and band-edge search (8 atoms, 75 k-points): 74 s on 16 vCPUs (AMD EPYC)."]}}